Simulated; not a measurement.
{"formula": "Ca2CuZn2As3", "space_group": "P6_3/mmc", "property": "band gap", "method": {"name": "HSE06, without phonons or spin–orbit coupling, but for the values that name the coupling", "program": "dft", "known_error": "In our tests on 80 compounds of Cu or Ag, HSE06 missed the measured gap by 0.35 eV on average, and was usually too narrow."}, "structure": {"cell": {"a": 4.153, "c": 21.88}, "sites": [["Ca", "4e", 0, 0, 0.1595], ["Cu", "2c", "1/3", "2/3", 0.25], ["Zn", "4f", "1/3", "2/3", 0.542], ["As", "2d", "1/3", "2/3", 0.75], ["As", "4f", "1/3", "2/3", 0.0766]], "relaxed_in": "r²SCAN", "starting_structure": "a calculated one, made by putting other elements into a structure from the Materials Project or the Crystallography Open Database and relaxing it with the learned potential PET-OMat"}, "values": {"band_gap_eV": 0.83, "gap_type": "direct", "valence_top_at": "Γ", "conduction_bottom_at": "Γ", "least_direct_gap_eV": 0.83, "band_gap_with_spin_orbit_eV": 0.78}, "ground_state": {"method": "r²SCAN", "program": "dft", "energy_above_hull_meV_per_atom": 0, "band_gap_eV": 0.37, "magnetic_order": "none"}, "notes_on_the_results": {"notes": ["The gap with spin–orbit coupling is HSE06's, less the 0.05 eV that the coupling takes from the gap in r²SCAN on this structure."]}, "run_times": {"this_property": ["HSE06 single point with band energies (16 atoms, 98 k-points, bands at 3 k-points): 1.8 min on 16 vCPUs (AMD EPYC).", "r²SCAN+SOC single point with band energies (16 atoms, 98 k-points, with a search for the band edges over many further k-points): 25 s on 16 vCPUs (AMD EPYC).", "Together these used 36 vCPU-minutes.", "Of these, the runs added for a study of the band edges with spin–orbit coupling (methods run: r²SCAN+SOC) used 6.7 vCPU-minutes.", "A calculation may also rest on runs that weren't added for it."]}}